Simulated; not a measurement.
{"property": "core-level binding energies and their shifts (XPS)", "surface": "bare Co(0001)", "species": "EtSH (ethanethiol), after a reaction on the surface. It is split into C2H5S (bonded to the surface's Co) and H (bonded to the surface's Co). Within the adsorbate 1 S–H bond opened.", "structure_from": "r²SCAN+rVV10 in our DFT code relaxed it, after a search with a learned potential. That search was for the whole adsorbate and met this product on the way, so other products may lie lower, and the barrier to it wasn't calculated. In that functional it lies at -2.49 eV from the clean slab and the free adsorbate.", "series": ["Core levels of the products of the adsorption of H2S and the thiols, RSH, on bare Co(0001), changing the group R", "Core levels of the products of the adsorption of ethyl compounds, EtX, on bare Co(0001), changing the head group X", "Core levels of the products of the adsorption of EtSH on the close-packed faces of bare metals, changing the metal", "Core levels of the products of the adsorption of EtSH on the metals, nitrides and oxides that meet in selective deposition, changing the surface"], "slab": "The slab was cut from the bulk crystal, with 4 atomic layers. The lowest 2 are held at the bulk's places. Here its cell has 64 Co, 2 C, S and 6 H in all, on 0.84 nm², which makes 1.19 of the added species per nm².", "definition": "A binding energy is the energy that takes one electron out of that atom's core shell, with the other electrons relaxed and the nuclei held, as in the main line of an X-ray photoelectron spectrum (XPS). It counts from the Fermi level. For a shift from a gas, the clean face's work function is added. A shift is this line less the other, so that a positive one is a higher binding energy. Its initial-state part is the change in the depth of the shell's Kohn–Sham level without a hole, and its final-state part is the rest, which is negative where the hole is better screened. Satellites, multiplets and vibrations are left out.", "method": "Plane-wave PAW DFT in VASP 6.6.1, in r²SCAN, RPBE and PBEsol, all on that one structure, with a cutoff of 450 eV, real-space projectors, Gaussian smearing of 0.15 eV, a shifted 3×3 mesh, and the Coulomb kernel cut off across the vacuum. The PAW files are Co, C, S_GW and H. Each energy is the difference of two self-consistent total energies, with and without the hole (ΔSCF). The hole is spherical and has no spin, and the rest of the core is frozen. The runs are spin-polarised, with a free moment. The electron goes to the Fermi level. Our own classical correction, for a charge and its mirror image with the calculated dipole, takes out the repulsion of the hole's periodic images. Charges are Bader's, from critic2, and count the hole's own. They're only a rough guide to a shift, since a hole makes its atom's basin swell, and the border between two atoms of one element moves easily. So a species' gain of Bader electrons overstates what the hole draws from the slab, most of all where its atom is bonded to the surface. A bond here is a distance within about 0.4 Å of the sum of two covalent radii.", "scale": "The calculation gives only differences, so each functional is made to match one measured line of each element, which no shift depends on: S 2p3/2 at 170.2 eV in H2S gas (as given by Jolly, 1980); C 1s at 290.84 eV in CH4 gas (as given by Wang and Chong, 2025); Co 2p3/2 at 778.06 eV from the Fermi level in CoTe₂ (as given by Shelke et al., 2025).", "known_errors": "Our lab check was on faces of metals, clean and with atoms or small molecules. r²SCAN missed 19 measured shifts of the substrate's own top atoms by 0.07 eV on average, or 20% of their mean size (RPBE by 0.06 eV and PBEsol by 0.06 eV), and by 0.1 at most, and had the right sign in 15 of the 15 of 0.2 eV or more. It missed 34 binding energies by 0.20 eV on average, or 0.05% (RPBE by 0.26 eV and PBEsol by 0.27 eV), and by 0.7 at most. In a change of those from one species or surface to another it missed by 0.29 eV, or 23% of the changes' mean size. That met our own marks. It had no case like this one, with such a species on this sort of substrate, so these values' errors may be larger. The scale of Co is set in a metallic crystal, and carries over to other materials less well. On such scales r²SCAN's binding energies of gases were off from measurements by -0.1 to +0.1 eV for Sn, -1.2 to -0.3 eV for Ti, -1.1 to -0.3 eV for Cr, +0.3 to +0.4 eV for Fe and +0.2 to +0.9 eV for Co (at most 0.3%), and no other element was tested. A distance between such a line and another element's has that error too, and shifts between like compounds should be surer. On the molecules by which we chose the PAW files, r²SCAN's shifts differed on average from those of all-electron PySCF, whose whole core relaxes, by 0.29 eV for S (6%; 6 molecules; 0.05 eV in the final-state part alone), 0.05 eV for C (1%; 10 molecules; 0.03 eV in the final-state part alone) and 0.04 eV for Co (5%; 2 molecules; 0.17 eV in the final-state part alone). In tests on Al, Cu or Ru, a line moved by 0.02 eV on average and 0.07 at most with the holes twice as far apart, at the same coverage (6 holes, in PBEsol); by 0.01 eV on average and 0.02 at most with a finer k-mesh (6 holes, in PBEsol); by 0.04 eV on average and 0.14 at most with a cutoff of 600 eV and exact projectors (6 holes, in r²SCAN). At the top of a tall species the holes' distance moved one by 0.11 eV. No thicker slab of a metal was tested. No shift of a surface species from a free molecule was checked against measurements, and such a one also has the error of the face's vacuum level. The lines are for this coverage, and include the field of the species in the other cells. In three PBEsol tests outside metals, a quarter of the coverage moved a line by 0.14 to 0.37 eV, or 14 to 27% of the species' change to the vacuum level. A line also depends on its structure: bonds 0.02 Å shorter moved one molecule's Hf 4f by 0.22 eV.", "substrate": {"about": "Its own lines are of a hole in a supercell of 36 atoms of the bulk crystal, at the slab's calculated lattice. The scales' crystals have lattices of their own, so even a pure metal's line can differ a little from the one that sets its scale.", "binding_energy_eV": {"Co 2p3/2": {"r²SCAN": 778.42, "RPBE": 778.29, "PBEsol": 778.35}}, "clean_face's_work_function_eV": {"r²SCAN": 5.01, "RPBE": 4.78, "PBEsol": 5.1}, "work_function_with_the_species_in_r²SCAN_eV": 4.01}, "lines": [{"line": "S 2p3/2", "atom": "S1", "which_is": "S in C2H5S, bonded to C, and to 3 Co of the surface", "atoms_like_it_with_itself": 1, "bond_lengths_ang": {"C": [1.85], "surface Co": [2.18, 2.19, 2.24]}, "height_over_the_clean_face's_outermost_heavy_atom_ang": 1.7, "binding_energy_eV": {"r²SCAN": 162.17, "RPBE": 162.25, "PBEsol": 162.32}, "shifts": [{"from": "free EtSH's S bonded to H and C", "eV": {"r²SCAN": -1.99, "RPBE": -2.13, "PBEsol": -1.79}, "initial-state_part_in_r²SCAN_eV": 1.78, "final-state_part_in_r²SCAN_eV": -3.77}], "in_r²SCAN": {"bader_charge_without_and_with_the_hole_e": [-0.48, -0.42], "species'_gain_of_bader_electrons_with_the_hole": 0.8, "correction_for_the_hole's_images_already_included_eV": -0.01}}, {"line": "C 1s", "atom": "C2", "which_is": "C in C2H5S, bonded to 2 H, C and S", "atoms_like_it_with_itself": 1, "bond_lengths_ang": {"H": [1.09, 1.09], "C": [1.51], "S": [1.85]}, "height_over_the_clean_face's_outermost_heavy_atom_ang": 3.4, "binding_energy_eV": {"r²SCAN": 284.9, "RPBE": 284.84, "PBEsol": 284.85}, "shifts": [{"from": "free EtSH's C bonded to 2 H, C and S", "eV": {"r²SCAN": -1.63, "RPBE": -1.85, "PBEsol": -1.62}, "initial-state_part_in_r²SCAN_eV": 1.27, "final-state_part_in_r²SCAN_eV": -2.9}], "in_r²SCAN": {"bader_charge_without_and_with_the_hole_e": [-0.04, -1.04], "species'_gain_of_bader_electrons_with_the_hole": 0.7, "correction_for_the_hole's_images_already_included_eV": -0.09}}, {"line": "C 1s", "atom": "C3", "which_is": "C in C2H5S, bonded to 3 H and C", "atoms_like_it_with_itself": 1, "bond_lengths_ang": {"H": [1.09, 1.09, 1.09], "C": [1.51]}, "height_over_the_clean_face's_outermost_heavy_atom_ang": 3.5, "doubt": "With a hole in every cell the work function is under 2 eV, so the species probably draws too many electrons. In one such test, putting the holes twice as far apart cut those by 30%, and the line by 0.11 eV.", "binding_energy_eV": {"r²SCAN": 284.82, "RPBE": 284.86, "PBEsol": 284.76}, "shifts": [{"from": "free EtSH's C bonded to 3 H and C", "eV": {"r²SCAN": -1.07, "RPBE": -1.22, "PBEsol": -1.05}, "initial-state_part_in_r²SCAN_eV": 1.04, "final-state_part_in_r²SCAN_eV": -2.11}], "in_r²SCAN": {"bader_charge_without_and_with_the_hole_e": [0.02, -1.12], "species'_gain_of_bader_electrons_with_the_hole": 0.48, "correction_for_the_hole's_images_already_included_eV": -0.19}}, {"line": "Co 2p3/2", "atom": "Co4", "which_is": "surface Co bonded to 9 Co, and to S of the species", "atoms_like_it_with_itself": 3, "bond_lengths_ang": {"Co": "2.40 to 2.59", "species S": [2.19]}, "height_over_the_clean_face's_outermost_heavy_atom_ang": 0.1, "doubt": "The atom has a moment, so its measured line is split by the hole's spin, and this is only about the mean of those parts.", "binding_energy_eV": {"r²SCAN": 778.32, "RPBE": 778.19, "PBEsol": 778.23}, "shifts": [{"from": "the substrate's own line", "eV": {"r²SCAN": -0.09, "RPBE": -0.11, "PBEsol": -0.12}, "initial-state_part_in_r²SCAN_eV": -0.15, "final-state_part_in_r²SCAN_eV": 0.06}], "in_r²SCAN": {"bader_charge_without_and_with_the_hole_e": [0.07, -0.04], "moment_without_and_with_the_hole_muB": [1.7, 0.44], "correction_for_the_hole's_images_already_included_eV": 0.0}}, {"line": "Co 2p3/2", "atom": "Co5", "which_is": "surface Co bonded to H and 9 Co", "atoms_like_it_with_itself": 3, "bond_lengths_ang": {"H": [1.74], "Co": "2.40 to 2.51"}, "height_over_the_clean_face's_outermost_heavy_atom_ang": 0.0, "doubt": "The atom has a moment, so its measured line is split by the hole's spin, and this is only about the mean of those parts.", "binding_energy_eV": {"r²SCAN": 778.32, "RPBE": 778.14, "PBEsol": 778.18}, "shifts": [{"from": "the substrate's own line", "eV": {"r²SCAN": -0.1, "RPBE": -0.15, "PBEsol": -0.17}, "initial-state_part_in_r²SCAN_eV": -0.1, "final-state_part_in_r²SCAN_eV": 0.0}], "in_r²SCAN": {"bader_charge_without_and_with_the_hole_e": [0.11, -0.02], "moment_without_and_with_the_hole_muB": [1.82, 0.48], "correction_for_the_hole's_images_already_included_eV": 0.0}}], "agreement_of_the_functionals": {"shifts_whose_sign_they_agree_on": 3, "shifts_whose_sign_they_disagree_on": 0, "other_shifts_within_0.1_eV_of_zero_in_one_or_more": 2, "their_mean_span": "0.17 eV, or 17% of the shifts' mean size"}, "clean_face's_top_atoms'_binding_energies_in_r²SCAN_eV": ["Co bonded to 9 Co, 0.0 Å deep: 778.28", "Co bonded to 12 Co, 1.9 Å deep: 778.47"], "structure": {"about": "In Å, with z along the outward normal. The atoms with lines are numbered, and the rest of the species and the slab's nearest atoms follow.", "cell_ang": [[9.853, 0.0, 0.0], [-4.927, 8.533, 0.0], [0.0, 0.0, 21.0]], "atoms": ["S1 0.00 0.00 0.00", "C2 0.46 0.40 1.74", "C3 1.76 1.17 1.80", "Co4 -0.06 1.47 -1.63", "Co5 -0.06 -2.88 -1.66", "H 2.01 1.39 2.85", "H 2.58 0.60 1.36", "H 1.67 2.12 1.27", "H 0.53 -0.57 2.25", "H -0.38 0.96 2.14", "H -1.31 -3.60 -0.68", "Co 1.23 -0.77 -1.62", "Co -1.37 -0.75 -1.61", "Co -0.07 -4.29 -3.61", "Co 1.15 3.53 -1.70", "Co 1.15 -2.16 -3.60", "Co -1.30 -2.15 -3.60", "Co 1.15 2.11 -3.62", "Co -1.30 3.54 -1.70", "Co -1.30 2.11 -3.62", "Co -0.08 -0.03 -3.56", "Co 1.18 -5.01 -1.69", "Co 2.40 -2.88 -1.70", "Co -1.31 -5.01 -1.65", "Co 2.41 1.40 -1.69", "Co -2.55 1.41 -1.70", "Co -2.55 -2.88 -1.66", "Co -0.07 4.24 -3.62", "Co 2.38 -4.29 -3.63", "Co 2.39 4.24 -3.62", "Co 2.38 -0.02 -3.62", "Co -2.53 -0.03 -3.61", "Co 3.64 -0.74 -1.70"]}, "run_times": ["the ground state of a slab in VASP, in PBEsol and then RPBE and then r²SCAN (73 atoms): 3,886 s on 16 vCPUs (Intel Xeon).", "a core hole of a slab in VASP, in PBEsol and then RPBE and then r²SCAN, 5 runs (73 atoms): 3,451 to 4,983 s each on 16 vCPUs (AMD EPYC)."]}